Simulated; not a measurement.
{"formula": "Y6Zn5Ga", "space_group": "Cmmm", "property": "relaxed structure and formation energy", "method": {"name": "r²SCAN", "program": "dft", "known_error": "On alloys and other crystals with few anions or none in our tests, it missed measured formation enthalpies by 0.05 eV per atom and volumes by 1.5% on average. Its competing phases and elements may have used any of our builds. Put on one zero, their energies agreed within 0.13 meV per atom in nine of ten, but about one magnetic run in fifty ended in another state."}, "notes": ["A learned potential took the relaxation's first steps, and DFT finished it. No distortion of lower symmetry was looked for, except any that an order of spins or orbitals brings, so the crystal may be unstable against one.", "The hull is built from a list of measured and predicted phases of these elements, in the same method. Most of those were relaxed by a learned potential and then loosely by DFT, which in a few left the potential's cell as it was.", "In our tests the cohesive energies of 22 transition metals missed by 0.4 eV per atom on average, and a compound carries its elements' errors in proportion.", "The states at the Fermi level are averaged over about 0.1 eV.", "A label such as Y1 counts that element's sites, in the structure's order.", "The formation energy is relative to hcp Y (ferromagnetic in r²SCAN, unlike the real metal; the moments lower that metal by about 40 meV per Y atom), hcp Zn and α-Ga.", "Our list of phases has no other structure of this formula, so none was compared."], "structure": {"cell": {"a": 5.043, "b": 15.147, "c": 7.124}, "sites": [["Y", "4k", 0, 0, 0.2503], ["Y", "8n", 0, 0.3334, 0.2493], ["Zn", "2b", 0.5, 0, 0], ["Zn", "4i", 0, 0.167, 0], ["Zn", "4j", 0, 0.1711, 0.5], ["Ga", "2c", 0.5, 0, 0.5]], "relaxed_in": "r²SCAN", "before_relaxation": {"source": "a calculated one from the Alexandria database", "space_group": "Cmmm", "cell": {"a": 5.056, "b": 15.202, "c": 7.175}, "sites": [["Y", "4k", 0, 0, 0.2505], ["Y", "8n", 0, 0.3335, 0.2495], ["Zn", "2b", 0.5, 0, 0], ["Zn", "4i", 0, 0.1669, 0], ["Zn", "4j", 0, 0.1703, 0.5], ["Ga", "2c", 0.5, 0, 0.5]]}}, "values": {"formation_energy_eV_per_atom": -0.439, "energy_above_hull_meV_per_atom": 11, "cohesive_energy_eV_per_atom": 3.35, "band_gap_eV": 0.0, "states_at_fermi_level_per_eV_per_atom": 0.86, "unenhanced_sommerfeld_coefficient_mJ_per_K2_per_mol_of_atoms": 2.02, "density_g_per_cm3": 5.68, "volume_Å3_per_atom": 22.67, "magnetic_order": "none", "dimensions_of_bonding": 3, "is_polar": false, "nearest_neighbours_Å": {"Y–Zn": 3.04, "Y–Ga": 3.09}, "neighbours": {"Y1": "2 Ga at 3.09 Å, 6 Zn (4 at 3.09 and 2 at 3.14 Å) and 6 Y (1 at 3.56 and 5 at 3.57 Å)", "Y2": "7 Zn (1 at 3.04, 3 at 3.08 and 3 at 3.09 Å), 1 Ga at 3.09 Å and 6 Y (1 at 3.55 and 5 at 3.57 Å)", "Zn1": "8 Y at 3.09 Å [cube]", "Zn2": "8 Y (6 at 3.08 and 2 at 3.09 Å) [cube]", "Zn3": "8 Y (2 at 3.04, 4 at 3.09 and 2 at 3.14 Å)", "Ga": "8 Y at 3.09 Å [cube]"}, "shortest_distances_of_other_pairs_Å": {"Zn–Zn": 3.47, "Zn–Ga": 3.56}, "lowest_mixture_of_other_formulas": [{"formula": "YZn", "space_group": "Pm-3m", "share_of_atoms": 0.667, "formation_energy_eV_per_atom": -0.385, "structure_is_from": "the Materials Project"}, {"formula": "Y3Ga2", "space_group": "I4/mcm", "share_of_atoms": 0.208, "formation_energy_eV_per_atom": -0.653, "structure_is_from": "the Materials Project"}, {"formula": "YZn2", "space_group": "Imma", "share_of_atoms": 0.125, "formation_energy_eV_per_atom": -0.453, "structure_is_by_analogy": true}], "energy_above_that_mixture_meV_per_atom": 11}, "notes_on_the_results": {"notes": ["The relaxed crystal is itself among the listed phases, one from Alexandria.", "No lower state came from starting with parallel or opposed spins."]}, "run_times": {"relaxation_and_ground_state": ["The learned potential PET-MAD, first guess at the structure, which DFT may not use (12 atoms): 16 s on 4 vCPUs (AMD EPYC).", "r²SCAN single point, 9 runs (12 atoms): from 11 s (144 k-points, light settings) to 38 s (144 k-points, spin-polarised, light settings) on 4 vCPUs (AMD EPYC), summing to 4.0 min.", "r²SCAN single point, 3 runs (12 atoms, 144 k-points, spin-polarised, light settings): 17 to 19 s each on 16 vCPUs (AMD EPYC), summing to 55 s.", "r²SCAN relaxation (12 atoms, 144 k-points, 4 steps): 9 s on 16 vCPUs (AMD EPYC).", "r²SCAN single point with band energies (12 atoms, 160 k-points, bands at 152 k-points): 16 s on 16 vCPUs (AMD EPYC).", "Together these used 39 vCPU-minutes."]}}